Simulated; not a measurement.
{"step": "CH3CHNC(CH3)NC(CH2)CH3* → CH3C(CH2)NC(CH3)NCCH3* + H*", "face": "δ-Ni₂Si(100)", "about": "Part of a network of reactions for the thermal atomic layer deposition of Ni2Si on itself. The slab was cut from the crystal at rev-vdW-DF2's lattice (a = 5.016, b = 3.715, c = 7.040 Å), and is 6.9 Å thick, with its lowest 44% of atoms held and Ni outermost. In rev-vdW-DF2 it had the lowest surface energy, by only 1 to 3%, of 57 endings of 9 low-index faces that aren't polar, each in its smallest cell, at chemical potentials midway between those of the film's equilibria with its two neighbouring solids. In rev-vdW-DF2's tests of this slab with Cl, CO and an adatom, a finer k-mesh than the energies' moved an energy of adsorption by up to 0.007 eV (0.5%), a wider cell (where the site was the same) by 0.009 eV (0.7%), and more held layers by 0.07 eV (5.0%), where the percentages are of those energies' mean size. The film is taken to be this form of the crystal, though it may grow in another, or be amorphous.", "method": "Plane-wave PAW DFT in our DFT code. rev-vdW-DF2 made the structures and vibrations, from starts that learned potentials proposed, and r²SCAN+rVV10, optB88-vdW and RPBE are single points on those structures. optB88-vdW is close kin to rev-vdW-DF2, so their agreement shows little, and RPBE has no dispersion, so it binds large fragments too weakly. A star marks what is adsorbed. Each fragment is alone in its cell on a clean face, where a film that grows is crowded and rough. Energies are electronic, with no zero-point energy unless they say so. The slab is Ni48Si24, with its lowest 32 atoms held, in a cell of 1.05 nm² by 25 Å, with a dipole correction. Its k-mesh is 2×2 shifted for structures and 3×3 for energies, which are extrapolated from a Gaussian smearing of 0.2 eV. Each energy had a search for lower electronic states. rev-vdW-DF2's also tested for a magnet, and the other methods have spin only where it found one. Wavenumbers are with the slab held still, so by the reduced mass the stretch of a bond to one of its atoms is too low, by up to about half where that atom is much the lighter. Reactants and products are each at their lowest found, and apart, from runs that aren't among those timed here. Free molecules and solids were relaxed in rev-vdW-DF2 too, in cells and meshes of their own, and each method has one cutoff for them and the slab. Atoms count as bonded within 1.22 times the sum of their covalent radii plus 0.1 Å, and hollows of different stacking aren't told apart.", "search": "The learned potential PET-MAD began 18 scans and 40 guesses with the bonds half made, and refined the lowest, which it also tried at 24 other places. Another learned potential climbed from 32 copies of the lowest tops. DFT tried 2 of the lowest paths, and a lower one may exist. Moves between sites and conformers are taken to be faster than the step. One calculator jumped between all these structures, which is the likely cause of any warning on its trajectory's energy.", "known_errors": ["Against 15 barriers of small molecules on Ru, Rh, Ir and NiAl, derived from measurements (three are those of functionals that match molecular beams, one of them RPBE), the mean absolute error was 0.41 eV (46% of the mean size) in rev-vdW-DF2, 0.50 (55%) in r²SCAN+rVV10, 0.35 (39%) in optB88-vdW and 0.16 (18%) in RPBE. On average rev-vdW-DF2 put the 7 from the gas 0.56 eV (77%) too low, the 5 splittings on the surface 0.29 eV (31%) too low and the 3 recombinations 0.28 eV (22%) too high. In rev-vdW-DF2, 29 differences between them of over 0.2 eV (0.87 on average) were 58% off, and 86% had the right sign. So rev-vdW-DF2 missed our pass mark (0.2 eV and 25%, with differences under 50% off and 85% right in sign). RPBE met it. Trends between faces are barely tested. No measured case had a halogen, a precursor or a large ligand, or was on Mo or a silicide.", "A random 162 steps were searched again on PET-MAD alone, about three times as hard and from another seed. In rev-vdW-DF2 its top was over 0.1 eV lower (about 14% of a typical barrier) in 24, and that much higher in 11. Only 10 of the lower ones were converged saddles that lead to the products, and those were at most 0.5 eV lower.", "As a test of the program alone, VASP made r²SCAN+rVV10 single points on the same structures for 1099 steps of smaller fragments without spin. Its barriers differed from our DFT code's by a mean 0.004 eV (0.6% of their mean size), and by at most 0.03."], "outcome": "The top is a saddle that was converged on DFT's forces, with a negative curvature along its mode. DFT relaxations from its two sides gave the structures before and after it. Those could stop at 0.05 eV/Å, so either may be a shelf and no true minimum.", "top_above_the_reactants_eV": {"rev-vdW-DF2": 1.02, "r²SCAN+rVV10": 0.97, "optB88-vdW": 1.14, "RPBE": 0.96, "range": "0.18 eV, 18% of their mean size (0.17 eV without RPBE)"}, "top_above_the_free_molecule_eV": {"rev-vdW-DF2": -2.1, "r²SCAN+rVV10": -2.56, "optB88-vdW": -1.94, "RPBE": -0.02, "range": "2.54 eV, 153% of their mean size (0.62 eV without RPBE)", "signs": "too near zero to tell"}, "reaction_energy_eV": {"rev-vdW-DF2": 0.54, "r²SCAN+rVV10": 0.49, "optB88-vdW": 0.66, "RPBE": 0.37, "range": "0.29 eV, 56% of their mean size (0.17 eV without RPBE)", "signs": "agree"}, "rates": {"about": "By transition-state theory, at kT/h over the highest in free energy of the top and the two sides, with no tunnelling, diffusion or count of equivalent paths. Where two fragments meet, a constant is per site, and is to be multiplied by both coverages. The adsorbate's atoms vibrate harmonically on a rigid slab, with imaginary modes and those under 50 cm⁻¹ raised to that, which understates the entropy of what is loosely bound.", "°C": [200, 300, 400], "forward": {"rev-vdW-DF2_zero_point_change_to_the_top_eV": -0.18, "rev-vdW-DF2_prefactor_over_the_top_at_300_°C_per_s": "2.4e+13", "log10_rate_constant_per_s": {"rev-vdW-DF2": [4.4, 6.0, 7.2], "r²SCAN+rVV10": [4.8, 6.4, 7.5], "optB88-vdW": [3.0, 4.9, 6.2], "RPBE": [4.9, 6.5, 7.6], "range": [1.9, 1.6, 1.4], "range_without_RPBE": [1.8, 1.5, 1.3]}}, "backward": {"rev-vdW-DF2_zero_point_change_to_the_top_eV": -0.01, "rev-vdW-DF2_prefactor_over_the_top_at_300_°C_per_s": "4.3e+12", "log10_rate_constant_per_s": {"rev-vdW-DF2": [7.6, 8.5, 9.2], "r²SCAN+rVV10": [7.6, 8.5, 9.1], "optB88-vdW": [7.6, 8.5, 9.2], "RPBE": [6.4, 7.5, 8.3], "range": [1.2, 1.0, 0.9], "range_without_RPBE": [0.0, 0.0, 0.1]}}, "from_the_gas": {"about": "Of an ideal gas that is trapped at every collision, and then either leaves or takes this step, on 15 sites a nm².", "collisions_per_site_and_s_at_10_Pa": [7200.0, 6600.0, 6100.0], "log10_chance_per_collision": {"rev-vdW-DF2": [0.0, 0.0, 0.0], "r²SCAN+rVV10": [0.0, 0.0, 0.0], "optB88-vdW": [0.0, 0.0, 0.0], "RPBE": [-6.4, -6.6, -6.6], "range": [6.4, 6.6, 6.6], "range_without_RPBE": [0.0, 0.0, 0.0]}}}, "in_rev-vdW-DF2": {"apart": {"CH3CHNC(CH3)NC(CH2)CH3*": "C to 1 Ni (×3); N to 1 Ni; N to 1 Si", "CH3C(CH2)NC(CH3)NCCH3*": "C to 1 Ni (×3); N to 1 Ni; N to 1 Si", "H*": "H to 2 Ni"}, "along_the_path": {"before": {"eV_against_the_top_on_the_structures_mesh": -0.95, "parting_C16–H17_Å": 1.11, "bonded": "C to 1 Ni (×3); N to 1 Ni; N to 1 Si"}, "top": {"eV_against_the_top_on_the_structures_mesh": 0.0, "parting_C16–H17_Å": 1.75, "bonded": "C to 1 Ni (×3); N to 1 Ni; N to 1 Si; H to 1 Ni"}, "after": {"eV_against_the_top_on_the_structures_mesh": -0.53, "parting_C16–H17_Å": 2.71, "bonded": "C to 1 Ni (×3); N to 1 Ni; N to 1 Si; H to 2 Ni"}}, "at_the_top": {"bonds_to_the_slab_Å": {"C1–Ni(s)": [2.05], "C4–Ni(s)": [2.14], "N9–Ni(s)": [1.92], "N15–Si(s)": [1.9], "C16–Ni(s)": [1.85], "H17–Ni(s)": [1.51]}, "own_bonds_Å": {"C1–C4": 1.4, "C4–C5": 1.51, "C4–N9": 1.43, "N9–C10": 1.31, "C10–C11": 1.5, "C10–N15": 1.38, "N15–C16": 1.35, "C16–C18": 1.5}, "bader_charge_e": -0.81, "bader_charges_e": {"C1": -0.12, "C4": 0.24, "C5": 0.02, "N9": -1.12, "C10": 0.99, "C11": 0.03, "N15": -1.41, "C16": 0.37, "C18": 0.02}, "work_function_eV": {"clean": 4.95, "with_it": 3.39}, "d_band_centre_of_the_bonded_atoms_when_clean_eV": -1.43, "largest_move_of_a_slab_atom_Å": 0.3, "wavenumbers_cm-1": "630i 52 79 100 140 150 191 199 206 214 236 256 278 290 324 367 428 437 457 478 506 567 587 713 738 810 832 839 922 956 975 1000 1005 1011 1034 1091 1207 1256 1323 1328 1350 1353 1362 1404 1413 1420 1422 1430 1442 1463 1513 1801 2895 2919 2945 2952 2979 3014 3016 3017 3026 3039 3108", "structure_Å": "C1 0.00 0.00 2.03; H2 1.00 -0.44 1.96; H3 -0.73 -0.56 2.61; C4 -0.18 1.39 1.89; C5 -1.33 2.11 2.55; H6 -2.20 1.45 2.62; H7 -1.62 3.01 1.97; H8 -1.06 2.44 3.57; N9 0.87 2.20 1.37; C10 1.58 3.06 2.05; C11 1.61 3.10 3.55; H12 2.64 3.26 3.91; H13 0.98 3.90 3.96; H14 1.25 2.14 3.95; N15 2.42 3.85 1.29; C16 2.97 5.07 1.51; H17 4.72 5.22 1.47; C18 2.59 5.92 2.68; H19 1.50 5.96 2.78; H20 2.98 6.94 2.53; H21 3.02 5.53 3.62; Ni(s) -0.72 0.29 0.13; Ni(s) 0.94 2.09 -0.55; Si(s) 2.56 3.72 -0.60; Ni(s) 4.11 5.54 0.13"}}, "notes": ["No barrier was sought between the gas and its adsorbed state."], "run_times": ["a search for a fragment's poses with the learned potential PET-MAD (93 atoms): 841 s on 16 vCPUs (AMD EPYC).", "a search for a step's saddles with the learned potential PET-MAD (93 atoms): 1,086 s on 16 vCPUs (Intel Xeon).", "rev-vdW-DF2 search for a saddle and its ends in our DFT code, with the learned potential PET-MAD choosing the steps (93 atoms): 1,872 s on 16 vCPUs (Intel Xeon).", "rev-vdW-DF2 relaxation of a slab in our DFT code (72 atoms): 23 s on 16 vCPUs (AMD EPYC).", "rev-vdW-DF2 single point on a slab in our DFT code, with a search for lower electronic states, 3 runs (72 to 93 atoms): 17 to 350 s each on 16 vCPUs (AMD EPYC).", "r²SCAN+rVV10 single point on a slab in our DFT code, with a search for lower electronic states, 2 runs (72 to 93 atoms): 100 to 155 s each on 16 vCPUs (AMD EPYC).", "optB88-vdW single point on a slab in our DFT code, with a search for lower electronic states, 2 runs (72 to 93 atoms): 37 to 79 s each on 16 vCPUs (AMD EPYC, Intel Xeon).", "RPBE single point on a slab in our DFT code, with a search for lower electronic states, 2 runs (72 to 93 atoms): 30 to 60 s each on 16 vCPUs (AMD EPYC, Intel Xeon).", "searches for saddles and their ends with a learned potential, and not DFT (93 atoms): 20 s on one shared H100.", "rev-vdW-DF2 force constants of an adsorbate by finite differences in our DFT code, 4 runs (93 atoms): 414 to 1,329 s each on 16 vCPUs (AMD EPYC, Intel Xeon)."]}